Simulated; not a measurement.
{"formula": "Sc2Rh4ZnIn", "space_group": "R-3m", "property": "optical response and colour of a metal", "method": {"name": "r²SCAN", "program": "dft", "known_error": "In our tests on 21 metals, its reflectance near 633 nm missed the measured one by 4 percentage points in the median, but by 19 to 28 in copper, TiN and AuAl₂, and in an earlier test by 38 in VN."}, "notes": ["The spectrum is that of independent particles, without local fields or spin–orbit coupling. The free electrons' damping isn't calculated, but taken as 0.1 eV. The transitions between bands are smeared by 0.1 eV, and their lifetimes, which would smooth peaks and dips, are left out.", "A reflectance is a flat surface's at normal incidence, and the colour is that of its mirror reflection in daylight. They and ε are means over polarisations. The film is free-standing and has that mean ε, and the sunlight is AM1.5G. The sphere is far smaller than the wavelength, and a value for a range is a mean over photon energy. The dip is the lowest clear local minimum from 390 to 750 nm, and its place is only rough.", "The lowest plasmon is taken as the first energy at which ε₁ rises through zero with an ε₂ under 2, or under 5 if that zero is sharp. The strongest peak of energy loss can lie far higher. Over 8 eV ε₁ often grazes zero, so the plasmon can be many eV wide, and another zero could have counted. Its energy hasn't been tested against measurement."], "structure": {"cell": {"a": 4.449, "c": 21.822}, "sites": [["Sc", "6c", 0, 0, 0.2527], ["Rh", "6c", 0, 0, 0.1227], ["Rh", "6c", 0, 0, 0.3731], ["Zn", "3a", 0, 0, 0], ["In", "3b", 0, 0, 0.5]], "relaxed_in": "r²SCAN", "starting_structure": "a calculated one from the Alexandria database"}, "values": {"unscreened_plasma_energy_of_free_electrons_eV": 4.26, "least_unscreened_plasma_energy_over_polarisations_eV": 4.19, "polarisation_of_plasmon_and_onset": "none, as they are those of the mean ε", "lowest_plasmon_eV": 13.22, "interband_onset_eV": null, "reflectance_percent": {"450 nm": 45, "550 nm": 41, "633 nm": 58, "650 nm": 60}, "permittivity_at_633_nm": {"ε1": -6.0, "ε2": 14}, "dip_in_reflectance": {"wavelength_nm": 560, "reflectance_percent": 40}, "interband_ε2": {"0.5 eV": 62, "0.75 eV": 28, "1 eV": 35, "1.25 eV": 36, "1.5 eV": 28, "2 eV": 13, "3 eV": 11, "5 eV": 11}, "plasmonic_quality_−ε1/ε2_at_633_nm": 0.41, "colour_CIELAB": {"L*": 73, "a*": 7, "b*": 0, "C*": 7}, "sunlight_absorbed_by_an_opaque_piece_percent": 43, "daylight_through_a_10_nm_film_percent": 34, "width_of_hyperbolic_range_eV": 0.0, "absorption_of_a_small_sphere_in_water_um2_per_um3": {"400 to 700 nm": 18, "700 to 1350 nm": 4.7}, "mean_interband_ε2_from_800_to_2500_nm": 35}, "ground_state": {"method": "r²SCAN", "program": "dft", "energy_above_hull_meV_per_atom": 4, "magnetic_order": "none"}, "notes_on_the_results": {"notes": ["The free electrons' plasma energy is 4.26 eV (4.3 across c and 4.2 along c). The mean ε₁ first rises through zero at 0.84 eV, but with an ε₂ of 31 that is too damped to count as a plasmon. The lowest zero that is sharp, or has little loss, is the plasmon at 13.22 eV.", "Up to 8 eV, the mean ε₂ of the transitions between bands has 5 peaks, of which the lowest in energy and the most prominent are 64 at 0.5 eV, 38 at 1.2 eV, 15 at 2.5 eV and 18 at 3.8 eV. It is already over 1 at 0.3 eV, the lowest energy that is looked at, so no onset is given. A clear window, in which it stays under 1 just above the plasmon, is looked for only where the plasmon lies under 5 eV.", "Between 0.5 and 5 eV, a small sphere of it in water absorbs with its most prominent peak at 2.11 eV, where its cross-section for each volume is 21 μm² per μm³ and ε is −1.7 + 11i for the polarisation that absorbs most. By 5 eV that cross-section has risen further, to 49. The sphere's plasmon needs ε₁ near −3.5 and a small ε₂.", "From 2.68 eV to 2.73 eV, ε₁ is negative for one polarisation and positive for another. But to count as hyperbolic it has to be larger in size than ε₂ in both, and no such range is 0.05 eV wide. Within that stretch it comes nearest at 2.72 eV, where ε is −0.07 + 13i across c and 1.2 + 14i along c."]}, "run_times": {"this_property": ["r²SCAN single point with independent-particle optics (8 atoms, 500 k-points, 127 bands, k·p interpolation between the k-points): 70 s on 4 vCPUs (AMD EPYC)."]}}